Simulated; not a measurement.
{"formula": "CsSrScBr6", "space_group": "P-31c", "property": "refractive index and optical absorption", "method": {"name": "r²SCAN+rVV10 by independent particles, moved to HSE06's gap, without excitons, local fields, phonons or spin–orbit coupling", "program": "dft", "known_error": "In our tests on 54 crystals with direct gaps over 1.2 eV, it missed the refractive index measured below the gap by 3% on average, while Abbe numbers were about a quarter too high, and absorption near the edge was often only half the measured."}, "notes": ["The onsets rest on HSE06's gap, which is too narrow in such halides, and leave out excitons, which lower a real edge and so take back part of that error. In our tests on five, that gap lay from 1.5 eV under the measured edge of absorption to 0.3 above it.", "The remaining notes are on the crystal's structure and ground state.", "The gap of a halide in r²SCAN+rVV10 is typically 25 to 35% too narrow, by our tests."], "caution": "Some of these results are doubtful; see the notes after them.", "structure": {"cell": {"a": 7.49, "c": 14.992}, "sites": [["Cs", "2b", 0, 0, 0], ["Sr", "2c", "1/3", "2/3", 0.25], ["Sc", "2d", "2/3", "1/3", 0.25], ["Br", "12i", 0.037, 0.3922, 0.6447]], "relaxed_in": "r²SCAN+rVV10", "starting_structure": "a calculated one from the Alexandria database"}, "values": {"refractive_index_at_long_wavelengths": 1.7, "electronic_permittivity": 2.89, "refractive_index_at_589_nm": 1.74, "refractive_index_at_589_nm_by_polarisation": {"across c": 1.74, "along c": 1.73}, "birefringence_at_long_wavelengths": 0.01, "birefringence_at_589_nm": 0.011, "abbe_number": 28, "onset_of_direct_absorption_at_1_per_μm_eV": 4.97, "onset_above_band_gap_eV": 0.0, "onset_of_direct_absorption_at_10_per_μm_eV": 5.02, "direct_absorption_at_589_nm_per_μm": 0, "efficiency_of_an_ideal_solar_cell_0.5_μm_thick_by_direct_absorption_percent": 0.0}, "ground_state": {"method": "r²SCAN+rVV10", "program": "dft", "energy_above_hull_meV_per_atom": 70, "magnetic_order": "none"}, "notes_on_the_results": {"notes": ["Every transition is moved up by 1.03 eV, which makes the least direct gap 4.97 eV, as in HSE06. That is also its band gap.", "The transition across r²SCAN+rVV10's least direct gap, at M, is weak: its Kane energy 2|p|²/m is 0.01 eV, as a mean over polarisations (0.02 across c and 0.00 along c). Several states lie at each end, and the Kane energy is summed over those at one end. The first transition at that point whose mean Kane energy is 1 eV or more lies 0.41 eV higher. But absorption is strong just above that gap, so the transition across the least direct gap doesn't describe the edge.", "Up to 12 eV, the mean ε₂, smoothed by 0.1 eV, has peaks of 3.3 at 5.4 eV, 2.8 at 6.5 eV, 4.0 at 7.8 eV and 3.2 at 9.3 eV.", "Spin–orbit coupling, which is left out, narrows the band gap by 0.10 eV, and may move the onsets by as much."]}, "run_times": {"this_property": ["HSE06 single point with band energies (18 atoms, 12 k-points, bands at 2 k-points): 36 s on 16 vCPUs (Intel Xeon).", "r²SCAN+rVV10 single point with independent-particle optics (18 atoms, 32 k-points, 213 bands, k·p interpolation between the k-points): 2.2 min on 4 vCPUs (Intel Xeon).", "r²SCAN+rVV10 single point with independent-particle optics (18 atoms, 32 k-points, 1 k-point for the optics, 75 empty bands): 73 s on 4 vCPUs (Intel Xeon).", "Together these used 23 vCPU-minutes."]}}